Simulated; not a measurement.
{"material": "amorphous SiO₂/largely crystalline HfO₂ with an oxide layer of 75% Ce and 25% Ta", "family": "dipole layers between amorphous silica and largely crystalline hafnia", "design": {"dopant": "Ce", "codopant": "Ta", "share": 25}, "added_cations_1e14_per_cm2": {"Ce": 5.44, "Ta": 1.81}, "method": "Learned potentials made this structure. NEP89 quenched the two films, and PET-MAD relaxed them, and then, with every mass set to 25 u, melted the middle of the stack at 5000 K, held it at 3200 K for 4.5 ps, cooled it to 1400 K in 9 ps and then to 100 K, and relaxed it. r²SCAN at 500 eV (PAW, Γ point, dipole correction) then relaxed it for up to 12 steps, towards 0.12 eV/Å. Atoms tagged 0 stayed where the potentials put them, and those tagged 2 moved as one body. The undoped stacks' and crystalline oxides' values were calculated beforehand in the DFT code, with the same PAW files. A threshold shift is the vacuum step of a blank, which is the same stack with a layer of HfO₂, less this stack's.", "check_against_measurements": "This method missed its check: for six elements, differences between mean shifts were 0.32 V off, where 0.25 was allowed and predicting no change gives 0.44. That supports a large change's direction, and not its size. The other quantities are unchecked. No measured shift was compared for Ce.", "limits": "There is no silicon channel, gate metal or fixed charge, and the layer was put at the interface by hand. The potentials have no explicit long-range electrostatics. PET-MAD's energies favour large dipoles more than r²SCAN's do, so it probably exaggerates differences between layers. The slab's free faces can set its gap. The melt's height is fixed by an assumed volume for each oxide, which the added thickness mostly repeats.", "note": "This is one small glass. Its step scatters from glass to glass by 0.6 to 1.2 V, depending on the layer, so only the mean of many is a prediction. A state's shares are as the DFT code divides it among the atoms, and another division would give other shares.", "zero_of_the_shifts": "The blank only adds HfO₂ to HfO₂, which should shift nothing, yet its vacuum step lies 0.26 ± 0.05 V from that of the stack with no layer, for an unknown cause. So the zero of these shifts is unsure by about that much, and those from the blank were mostly more negative than the measured ones.", "threshold_shift_of_all_cells_V": {"mean": -0.373, "standard_error": 0.055, "cells": 120, "mean_from_the_stack_with_no_layer": -0.098}, "r2SCAN": {"vacuum_step_hafnia_less_silica_eV": -1.228, "slab_gap_eV": 1.445, "highest_filled_state_shares": {"O": 0.95, "Si": 0.0, "Hf": 0.04, "Ce": 0.0, "Ta": 0.0}, "lowest_empty_state_shares": {"O": 0.03, "Si": 0.0, "Hf": 0.0, "Ce": 0.97, "Ta": 0.0}, "threshold_shift_V": 0.432, "largest_force_left_eV_per_angstrom": 0.076, "dopants": {"Ce": {"effective_coordination_number": 4.96, "oxygen_bond_angstrom": 2.225, "share_of_its_oxygens_on_Si": 0.38, "share_of_its_oxygens_on_Hf": 0.52}, "Ta": {"effective_coordination_number": 5.26, "oxygen_bond_angstrom": 1.952, "share_of_its_oxygens_on_Si": 0.0, "share_of_its_oxygens_on_Hf": 0.82}}, "Si_O_Si_bridges": 43, "oxygens_on_one_Si": 10, "O_O_bonds": 0}, "structure_from_the_learned_potentials": {"cell_angstrom": [10.5, 10.5, 30.0], "elements": "O Si O O Si O O O Si O O O Si Si O O Si O O Si Si Si O O O O O O O Si Si O O Si O Si Si O Si O O O O O O O Si O O Si O Si O Si O Si O O O Si O O O Si O O Si Si O O O O O O Hf O O Hf O Hf O Hf O O Hf O O O O O O Hf O O Hf Hf O O Hf O Hf O O O O O O Hf Hf Hf O Hf O Hf Hf O Hf O O O O Hf O O O Hf Hf O O Hf O O O Hf O O Hf O O O Hf O O O O O Ce O Ce Ta Ta O O Ce O O O Ce O Ce O O O O O O O Ce O", "tags": "1110100111100111100000000110110111001101000010001111101001101001000010112221222212112121221121211111221121111122211211221122122112221211122212211111111111111111111111111", "positions_angstrom": [[0.4, 9.538, 14.206], [0.288, 7.897, 14.361], [5.99, 6.176, 9.376], [5.727, 4.44, 7.528], [4.408, 8.92, 11.559], [9.86, 3.636, 6.128], [4.069, 10.345, 7.866], [7.988, 7.851, 10.787], [1.456, 0.141, 14.892], [6.83, 3.701, 9.804], [3.9, 8.091, 12.849], [3.89, 1.062, 5.524], [5.192, 7.603, 6.312], [7.204, 2.101, 9.832], [1.049, 6.327, 10.652], [3.298, 5.719, 9.244], [1.699, 5.572, 9.381], [2.062, 2.992, 5.876], [9.553, 6.292, 6.286], [6.739, 4.906, 8.685], [4.602, 10.347, 6.321], [10.162, 10.208, 6.754], [0.714, 2.523, 8.064], [4.682, 3.587, 5.44], [3.867, 2.398, 7.782], [5.278, 5.13, 15.025], [8.141, 1.81, 14.503], [0.279, 1.008, 5.956], [8.727, 2.062, 9.151], [8.611, 8.771, 9.6], [3.622, 2.554, 6.163], [2.577, 2.336, 12.128], [3.195, 5.945, 16.7], [7.301, 8.405, 12.155], [6.201, 0.14, 6.489], [4.479, 6.776, 9.156], [3.547, 1.138, 12.781], [0.628, 1.702, 10.451], [4.22, 1.172, 8.808], [1.759, 3.982, 9.935], [7.399, 4.626, 5.552], [4.439, 8.884, 5.614], [8.222, 4.952, 7.999], [5.248, 6.187, 5.517], [5.797, 1.372, 9.29], [1.017, 6.368, 7.993], [5.783, 4.693, 5.935], [9.318, 7.638, 8.621], [0.059, 4.514, 12.377], [0.922, 5.865, 12.222], [3.083, 1.49, 9.862], [2.042, 2.503, 10.586], [8.163, 9.681, 12.81], [8.778, 4.847, 6.452], [5.984, 9.169, 11.666], [7.301, 9.563, 6.991], [8.658, 9.953, 6.213], [2.387, 5.657, 12.923], [3.798, 10.422, 11.686], [10.303, 7.266, 7.377], [9.27, 9.982, 10.524], [10.142, 0.188, 8.308], [4.367, 7.405, 7.682], [8.717, 0.395, 11.787], [7.586, 9.566, 8.594], [0.325, 8.695, 6.723], [10.347, 1.604, 9.075], [0.586, 2.57, 6.448], [7.017, 7.222, 13.195], [6.732, 8.081, 6.589], [0.185, 7.136, 12.944], [4.175, 8.001, 10.221], [8.65, 9.376, 22.546], [5.15, 6.653, 22.745], [1.651, 8.128, 24.131], [5.52, 7.611, 20.244], [3.392, 1.732, 24.555], [10.397, 0.291, 23.025], [5.143, 4.124, 22.548], [10.397, 5.54, 23.032], [6.901, 8.882, 15.576], [5.152, 8.127, 24.135], [1.63, 0.488, 18.895], [2.855, 8.586, 18.996], [6.898, 0.289, 23.032], [1.119, 5.187, 18.698], [6.896, 1.729, 24.56], [6.992, 5.282, 20.88], [10.4, 9.423, 24.498], [1.648, 6.653, 22.743], [8.739, 2.836, 18.327], [8.666, 3.951, 20.235], [1.647, 1.404, 22.739], [8.281, 7.874, 19.321], [8.644, 2.876, 24.136], [1.683, 9.576, 20.324], [3.323, 5.113, 20.966], [7.015, 2.743, 20.21], [6.744, 6.461, 19.231], [6.806, 0.804, 16.474], [1.645, 2.875, 24.132], [6.903, 9.423, 24.508], [10.329, 5.416, 20.895], [9.722, 0.314, 16.951], [3.4, 6.983, 24.555], [4.181, 8.367, 16.054], [3.503, 3.456, 16.947], [1.571, 4.192, 20.433], [2.301, 8.187, 17.085], [3.11, 1.663, 17.997], [10.397, 1.728, 24.556], [3.398, 5.54, 23.03], [8.649, 6.654, 22.744], [10.272, 1.459, 18.681], [1.643, 4.415, 16.911], [8.647, 1.406, 22.743], [10.139, 6.707, 19.154], [0.105, 8.244, 20.352], [3.402, 9.426, 24.506], [10.401, 6.981, 24.559], [8.441, 0.415, 19.055], [8.741, 9.497, 20.421], [5.155, 9.374, 22.55], [5.148, 1.402, 22.746], [10.453, 2.868, 20.251], [8.651, 8.127, 24.133], [6.897, 5.539, 23.033], [0.515, 4.435, 15.356], [5.011, 1.7, 18.939], [3.397, 0.29, 23.029], [6.888, 4.172, 24.509], [1.654, 9.374, 22.545], [2.883, 2.843, 19.736], [5.144, 2.877, 24.134], [6.862, 10.273, 20.94], [10.395, 0.197, 20.813], [5.142, 9.471, 20.319], [8.639, 4.126, 22.551], [6.902, 6.979, 24.56], [1.645, 4.124, 22.549], [7.025, 1.755, 18.319], [10.39, 4.171, 24.506], [3.393, 4.174, 24.506], [4.184, 0.637, 16.599], [7.481, 1.367, 11.268], [2.751, 0.381, 13.973], [7.547, 6.44, 15.11], [6.18, 3.377, 16.952], [3.626, 6.666, 14.28], [5.451, 9.724, 16.567], [4.955, 4.902, 16.951], [9.389, 7.734, 15.165], [6.373, 6.328, 17.137], [8.72, 10.276, 15.363], [3.451, 10.431, 20.944], [5.771, 9.544, 18.36], [9.751, 1.296, 12.581], [6.353, 2.738, 14.758], [4.88, 1.817, 13.42], [10.048, 3.092, 13.899], [0.604, 1.502, 14.956], [0.518, 7.5, 17.596], [1.185, 2.57, 17.582], [5.144, 5.05, 18.871], [1.66, 7.45, 15.104], [8.579, 5.407, 18.828], [1.842, 9.97, 16.316], [4.929, 3.517, 20.423], [7.962, 4.47, 14.537]]}, "structure_after_r2SCAN": {"cell_angstrom": [10.5, 10.5, 30.0], "elements": "O Si O O Si O O O Si O O O Si Si O O Si O O Si Si Si O O O O O O O Si Si O O Si O Si Si O Si O O O O O O O Si O O Si O Si O Si O Si O O O Si O O O Si O O Si Si O O O O O O Hf O O Hf O Hf O Hf O O Hf O O O O O O Hf O O Hf Hf O O Hf O Hf O O O O O O Hf Hf Hf O Hf O Hf Hf O Hf O O O O Hf O O O Hf Hf O O Hf O O O Hf O O Hf O O O Hf O O O O O Ce O Ce Ta Ta O O Ce O O O Ce O Ce O O O O O O O Ce O", "tags": "1110100111100111100000000110110111001101000010001111101001101001000010112221222212112121221121211111221121111122211211221122122112221211122212211111111111111111111111111", "positions_angstrom": [[0.005, 9.38, 14.159], [-0.117, 7.74, 14.285], [5.974, 6.158, 9.386], [5.727, 4.44, 7.528], [4.231, 8.79, 11.617], [9.86, 3.636, 6.128], [4.069, 10.345, 7.866], [7.789, 7.844, 10.717], [1.06, -0.042, 14.884], [6.831, 3.688, 9.802], [3.696, 7.843, 12.814], [3.89, 1.062, 5.524], [5.192, 7.603, 6.312], [7.198, 2.082, 9.813], [0.843, 6.215, 10.615], [3.258, 5.751, 9.295], [1.66, 5.547, 9.39], [2.062, 2.992, 5.876], [9.553, 6.292, 6.286], [6.739, 4.906, 8.685], [4.602, 10.347, 6.321], [10.162, 10.208, 6.754], [0.714, 2.523, 8.064], [4.682, 3.587, 5.44], [3.867, 2.398, 7.782], [4.809, 4.902, 14.985], [7.813, 1.598, 14.411], [0.279, 1.008, 5.956], [8.735, 2.056, 9.171], [8.563, 8.726, 9.591], [3.622, 2.554, 6.163], [2.437, 2.228, 12.191], [2.722, 5.719, 16.679], [7.141, 8.315, 12.128], [6.201, 0.14, 6.489], [4.479, 6.776, 9.156], [3.247, 0.926, 12.836], [0.644, 1.633, 10.439], [4.22, 1.172, 8.808], [1.77, 3.949, 9.974], [7.399, 4.626, 5.552], [4.439, 8.884, 5.614], [8.222, 4.952, 7.999], [5.248, 6.187, 5.517], [5.808, 1.365, 9.245], [1.017, 6.368, 7.993], [5.783, 4.693, 5.935], [9.318, 7.638, 8.621], [-0.318, 4.379, 12.301], [0.563, 5.713, 12.154], [3.167, 1.522, 9.937], [2.031, 2.463, 10.615], [8.037, 9.573, 12.768], [8.778, 4.847, 6.452], [5.782, 9.112, 11.857], [7.301, 9.563, 6.991], [8.658, 9.953, 6.213], [2.0, 5.476, 12.909], [3.51, 10.236, 11.73], [10.303, 7.266, 7.377], [9.258, 9.883, 10.538], [10.142, 0.188, 8.308], [4.367, 7.405, 7.682], [8.634, 0.285, 11.76], [7.586, 9.566, 8.594], [0.325, 8.695, 6.723], [10.347, 1.604, 9.075], [0.586, 2.57, 6.448], [6.909, 7.07, 13.113], [6.732, 8.081, 6.589], [-0.175, 7.006, 12.852], [4.159, 7.989, 10.207], [8.072, 9.066, 22.512], [4.573, 6.343, 22.711], [1.073, 7.817, 24.096], [5.018, 7.355, 20.169], [2.814, 1.422, 24.52], [9.819, -0.019, 22.99], [4.566, 3.814, 22.514], [9.819, 5.23, 22.997], [6.457, 8.619, 15.524], [4.575, 7.816, 24.101], [1.088, 0.206, 18.858], [2.377, 8.341, 18.98], [6.32, -0.021, 22.998], [0.626, 4.94, 18.704], [6.318, 1.419, 24.526], [6.432, 4.99, 20.834], [9.823, 9.112, 24.464], [1.07, 6.343, 22.709], [8.176, 2.533, 18.301], [8.108, 3.669, 20.207], [1.069, 1.093, 22.704], [7.767, 7.589, 19.269], [8.067, 2.566, 24.101], [1.135, 9.301, 20.292], [2.758, 4.824, 20.926], [6.462, 2.448, 20.17], [6.236, 6.184, 19.19], [6.36, 0.577, 16.374], [1.067, 2.565, 24.098], [6.326, 9.113, 24.474], [9.763, 5.127, 20.86], [9.29, 0.108, 16.894], [2.822, 6.673, 24.52], [3.738, 8.12, 16.032], [3.01, 3.21, 16.949], [1.012, 3.885, 20.413], [1.824, 7.928, 17.077], [2.571, 1.396, 17.98], [9.819, 1.418, 24.522], [2.82, 5.23, 22.995], [8.072, 6.343, 22.71], [9.742, 1.186, 18.672], [1.176, 4.178, 16.931], [8.069, 1.096, 22.708], [9.623, 6.429, 19.132], [-0.431, 7.961, 20.323], [2.825, 9.115, 24.472], [9.824, 6.67, 24.525], [7.917, 0.09, 18.979], [8.181, 9.205, 20.388], [4.578, 9.064, 22.515], [4.57, 1.092, 22.712], [9.884, 2.585, 20.235], [8.073, 7.817, 24.098], [6.32, 5.228, 22.999], [0.123, 4.286, 15.33], [4.457, 1.437, 18.917], [2.82, -0.021, 22.994], [6.31, 3.861, 24.475], [1.076, 9.064, 22.511], [2.335, 2.534, 19.743], [4.567, 2.567, 24.1], [6.299, 9.999, 20.884], [9.829, -0.091, 20.767], [4.573, 9.194, 20.274], [8.061, 3.816, 22.517], [6.324, 6.669, 24.526], [1.067, 3.814, 22.515], [6.486, 1.429, 18.326], [9.812, 3.861, 24.471], [2.816, 3.864, 24.472], [3.707, 0.394, 16.58], [7.428, 1.28, 11.227], [2.364, 0.165, 13.96], [7.125, 6.302, 15.089], [5.67, 3.121, 16.927], [3.193, 6.476, 14.28], [4.98, 9.515, 16.51], [4.466, 4.653, 16.917], [8.989, 7.564, 15.093], [5.887, 6.078, 17.089], [8.279, 10.056, 15.314], [2.884, 10.155, 20.918], [5.29, 9.362, 18.308], [9.668, 1.185, 12.55], [6.038, 2.558, 14.779], [4.595, 1.512, 13.534], [9.708, 2.933, 13.88], [0.29, 1.362, 14.994], [0.051, 7.228, 17.578], [0.663, 2.354, 17.612], [4.613, 4.816, 18.823], [1.228, 7.26, 15.056], [8.065, 5.118, 18.788], [1.405, 9.725, 16.296], [4.38, 3.27, 20.381], [7.548, 4.291, 14.581]]}, "run_times": ["melt and quench of 2 cells with the learned potential PET-MAD, 64 runs (169 atoms): 2,068 to 5,326 s each on 4 vCPUs (AMD EPYC, Intel Xeon).", "r²SCAN relaxation, 127 runs (169 atoms): 461 to 5,617 s each on 16 vCPUs (AMD EPYC, Intel Xeon).", "HSE06 single point, 4 runs (169 atoms): 771 to 1,297 s each on 16 vCPUs (AMD EPYC, Intel Xeon)."]}